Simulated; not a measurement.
{"formula": "Ba3SbN", "space_group": "P6_3/mmc", "property": "point defect", "of": {"defect": "Sb on N's site"}, "method": {"name": "r²SCAN+rVV10 supercell at one k-point, searched from several starting structures in PBEsol, relaxed in VASP, given its energies by single points in our DFT code, corrected for its size, and set against HSE06's band edges", "program": "VASP 6.6.1 for the supercells' structures, with our DFT code for their energies, our DFT code for the band edges and the permittivity, and pydefect 0.10.1 for the correction", "known_error": "This sort of defect wasn't checked systematically, but donors' levels deeper than 0.1 eV were 0.4 eV from measured ones on average, and anion vacancies' 0.6 eV; formation energies were 0.5 eV off for Schottky and Frenkel pairs, nearly all in halides, and a like calculation of neutral oxygen vacancies was 0.8 eV off. All those tests but the oxygen vacancies' had VASP's energies for the supercells, and not our DFT code's. The cells weren't relaxed again in our DFT code, which would usually change the energies only slightly. A capture's relaxation and emission peak are more sensitive to that."}, "notes": ["Charges from +4 to −2 were calculated, in a supercell of 50 atoms whose images lie 10.0 Å apart. There, at one mean-value k-point, away from Γ, VASP relaxed 23 defect structures with PBEsol, and then, with r²SCAN+rVV10, the best at each charge that the defect held. A relaxation stops, often at its first step in the second functional, once it is predicted to gain under 4 meV more in the first or 8 meV in the second, and that gain is counted. One that runs out of steps may have up to 50 meV left. The size correction (after Kumagai and Oba) uses a static permittivity of 25 to 49 by axis.", "N₂ is taken as no richer than at 1000 K and 1 bar, and all else is at 0 K.", "An electron that might trap itself beside it wasn't sought. Only the nearest neighbours are listed, so longer bonds may be left out.", "The remaining notes are on the crystal's structure and ground state.", "Without spin–orbit coupling, a narrow gap in r²SCAN+rVV10 of a compound of Sb, Te, Hg or Tl can be too wide as well as too narrow."], "caution": "The crystal's structure or ground state is in some doubt; see the notes after the results.", "values": {"host_band_gap_eV": 1.43, "stable_charges": [2, 0], "transition_levels": [{"charges": "+2/0", "above_valence_band_eV": null, "below_conduction_band_eV": null}], "formation_energy_with_fermi_level_at_valence_band_top_eV": {"+4": null, "+3": null, "+2": null, "+1": 2.63, "0": 3.23}, "formation_energy_with_fermi_level_in_mid_gap_eV": null, "growth_for_these_energies": {"favours_the_defect": "most", "chemical_potentials_from_elements_at_0_K_eV": {"Sb": -1.86, "N": -1.03}, "in_equilibrium_with": ["solid Ba₃Sb₂ from our own calculations"]}, "opposite_growth": {"chemical_potentials_from_elements_at_0_K_eV": {"Sb": -3.24, "N": -1.03}, "in_equilibrium_with": ["N₂ gas at 1000 K and 1 bar", "solid Ba₁₂N₇ from our own calculations"], "adds_to_formation_energy_eV": 1.38}, "capture_of_a_carrier": {"charge_before": 1, "captures": "electron", "zero_phonon_line_eV": 0.83, "relaxation_energy_eV": 0.38, "mean_phonon_energy_meV": 34, "huang_rhys_factor": null, "classical_barrier_to_nonradiative_capture_eV": null, "emission_peak_if_radiative_eV": 0.44, "emission_width_at_300_K_eV": 0.35}}, "structure": {"cell": {"a": 7.529, "c": 6.627}, "sites": [["Ba", "6h", 0.8396, 0.6792, 0.25], ["Sb", "2c", "1/3", "2/3", 0.25], ["N", "2a", 0, 0, 0]], "relaxed_in": "r²SCAN+rVV10", "starting_structure": "a calculated one from the Materials Project"}, "ground_state": {"method": "r²SCAN+rVV10", "program": "our DFT code", "energy_above_hull_meV_per_atom": 0, "magnetic_order": "none"}, "notes_on_the_results": {"notes": ["Aligned by the mean electrostatic potential, HSE06's valence-band top lies 0.28 eV below r²SCAN+rVV10's, and its conduction-band bottom 0.24 eV above r²SCAN+rVV10's, whose gap is 0.92 eV with the supercell's settings. These values leave out spin–orbit coupling, which narrows the ground state's gap by 0.09 eV. Unless it is said below, a deep level stays put while those edges move, so its depth changes by that edge's shift.", "The formation energies and levels are from single points in our DFT code with r²SCAN+rVV10, at the same k-point, on the structures that VASP relaxed: the perfect cell's and the defect's at charges of +4, +3, +2, +1 and 0, and also as the trapped hole distorts it. The elements' energies are our DFT code's too, as the chemical potentials are. The structures, the spins, the orbitals that decide which states count and the relaxation that follows a capture are VASP's. So are r²SCAN's own gap and band edges above.", "At a charge of 0, it has 6 Ba at 3.09 Å and 2 N at 3.53 Å, where N had 6 Ba at 2.67 Å and 2 N at 3.31 Å. At a charge of +2, it has 1 N at 2.24 Å, where N had 6 Ba at 2.67 Å (of which 6 Ba are now 3.03 to 3.25 Å away), and lies 0.4 Å off the site.", "At a charge of +4 it or the atoms near it can rearrange, but the best such structure that was found didn't come out stable: it has 1 N at 2.10 Å and 1 Sb at 3.00 Å, where N had 6 Ba at 2.67 Å (of which 6 Ba are now 3.05 to 3.88 Å away), and lies 1.4 Å off the site, and 2 Ba atoms have moved 1.0 to 1.1 Å away from the defect's site.", "At a charge of +1 the defect can capture an electron from the conduction-band bottom, which frees 0.83 eV. The atoms then move, by 3.3 amu^½ Å in mass-weighted distance, and give 0.38 eV to phonons, so the emission peaks at 0.44 eV. Of that relaxation, 0.12 eV is the correction for the cell's size, mostly for the ions' polarisation beyond it. The motion and its forces are only those within the cell. By the forces that set off that motion, the phonons' mean energy is 34 meV. That makes the band 0.27 eV wide at half its height in the cold, and 0.35 eV at 300 K. The classical barrier to capture and the Huang–Rhys factor are too sensitive to the small forces that were left on the initial structure to be given. Any error in HSE06's gap passes into these energies. This capture is at the level (+1/0), 0.60 eV above the valence-band top and 0.83 eV below the conduction-band bottom. That isn't among the levels above, since the state at a charge of +1 didn't come out stable. In that state, with one unpaired electron and 80% of the atoms' spin on one Sb and two N, it has 6 Ba at 3.12 Å and 2 N at 3.35 Å, where N had 6 Ba at 2.67 Å and 2 N at 3.31 Å. Stiff modes rule the phonons' mean energy, so a Huang–Rhys factor made from it would be a lower bound. In our tests in GaN, this method's emission peaks were 0.15 to 0.9 eV too low.", "With two or more holes, this defect may have a lower structure than the search found, since the atoms around it can then bond or move in more ways than were tried. So the values that this is likeliest to change aren't given, and the others are for the structures that were found.", "The remaining notes are on the crystal's structure and ground state.", "Learned potentials relaxed some other structures of this formula and put them higher, and DFT didn't calculate them, so one may still be lower."]}, "run_times": {"this_property": ["Our DFT code, r²SCAN single point, 2 runs (10 atoms): 8 s (36 k-points) and 11 s (150 k-points) on 4 vCPUs.", "Our DFT code, r²SCAN single point with band energies, 2 runs (10 atoms, 36 k-points): 10 s (bands at 3 k-points) and 16 s (bands at 40 k-points) on 4 vCPUs (AMD EPYC).", "Our DFT code, HSE06 single point with band energies (10 atoms, 4×4×4 k-mesh, bands at 2 k-points): 89 s on 16 vCPUs (AMD EPYC).", "Our DFT code, r²SCAN single point with band energies (10 atoms, 80 k-points, bands at 4 k-points): 9 s on 4 vCPUs (AMD EPYC).", "Our DFT code, r²SCAN DFPT Γ-point phonons, permittivity and Born charges with their ground state (10 atoms, 80 k-points, 252-point k-mesh for the density and further k-points of its own for the field's response): 62 s on 16 vCPUs (AMD EPYC).", "pydefect, finite-size charge corrections, 30 runs: 2 to 6 s each on 4 vCPUs, summing to 74 s.", "Our DFT code, r²SCAN+rVV10 single point, 7 runs (50 atoms, 1 k-point): from 17 s to 2.8 min (spin-polarised, charged cell) on 4 vCPUs (Intel Xeon), summing to 11 min.", "Our DFT code, r²SCAN+rVV10 single point with band energies, 2 runs (10 atoms, 80 k-points): 8 s (bands at 4 k-points) and 31 s (bands at 15 k-points) on 4 vCPUs (Intel Xeon).", "Its runs, timed or not, include those on the perfect crystal, and any on an element, but not those behind its hull of competing phases."]}}